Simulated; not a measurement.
{"formula": "K2Zr(PO4)2", "space_group": "P-3", "property": "electric field gradients and quadrupole couplings", "method": {"name": "r²SCAN", "program": "dft", "known_error": "In our tests on 74 crystals, 83 quadrupole couplings of various elements lay typically 10% from the measured ones, and within 25% four times in five, though small ones can be far off."}, "notes": ["The gradients are for atoms at rest. Vzz is the tensor's principal value of largest size. A coupling is the size of eQVzz/h, for the isotope's tabulated quadrupole moment Q (Stone, IAEA, INDC(NDS)-0833, 2021). A site's number counts its element's sites in the structure's order.", "The remaining notes are on the crystal's structure and ground state.", "The gap in r²SCAN is typically 20 to 30% too narrow, by our tests."], "structure": {"cell": {"a": 5.177, "c": 9.034}, "sites": [["K", "2d", "1/3", "2/3", 0.3491], ["Zr", "1a", 0, 0, 0], ["P", "2d", "1/3", "2/3", 0.8058], ["O", "2d", "1/3", "2/3", 0.6386], ["O", "6g", 0.0873, 0.3614, 0.8652]], "relaxed_in": "r²SCAN", "starting_structure": "a calculated one from the Materials Project"}, "values": {"sites": {"K": {"Vzz_1e21_V_per_m2": -2.12, "asymmetry": 0.0, "Vzz_axis": "along c (towards a neighbouring O)", "isotope": "39K", "quadrupole_coupling_size_MHz": 3.1, "highest_NQR_line_MHz": 1.55}, "Zr": {"Vzz_1e21_V_per_m2": -0.28, "asymmetry": 0.0, "isotope": "91Zr", "quadrupole_coupling_size_MHz": 1.2, "highest_NQR_line_MHz": 0.361}, "P": {"Vzz_1e21_V_per_m2": -2.81, "asymmetry": 0.0}, "O1": {"Vzz_1e21_V_per_m2": 7.58, "asymmetry": 0.0, "isotope": "17O", "quadrupole_coupling_size_MHz": 4.69, "highest_NQR_line_MHz": 1.41}, "O2": {"Vzz_1e21_V_per_m2": 8.86, "asymmetry": 0.11, "isotope": "17O", "quadrupole_coupling_size_MHz": 5.49, "highest_NQR_line_MHz": 1.64}}}, "ground_state": {"method": "r²SCAN", "program": "dft", "energy_above_hull_meV_per_atom": 0, "magnetic_order": "none"}, "run_times": {"this_property": ["r²SCAN single point with electric field gradients (13 atoms, 196 k-points): 16 s on 4 vCPUs (Intel Xeon)."]}}